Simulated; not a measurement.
{"formula": "Ti6IrPt", "space_group": "Pm-3", "property": "magnetic ordering temperature, exchange couplings and magnons", "method": {"name": "r²SCAN linear response, with a classical Monte Carlo", "program": "The DFT code and UppASD 6.0.2"}, "notes": ["The spins are turned slightly, with all the electrons free to relax, and the energy is mapped on E = −Σ J e·e over pairs of unit vectors, so a positive J favours parallel spins.", "The model leaves out anisotropy, which can hold a collinear order against a small gain.", "The Curie–Weiss temperature is much rougher than an ordering temperature, and can have the wrong sign where couplings compete.", "A coupling's neighbours are the number of such pairs that an atom of its first site has, on average.", "The values leave out spin–orbit coupling."], "caution": "Some of these results are doubtful; see the notes after them.", "structure": {"cell": {"a": 5.018}, "sites": [["Ti", "6f", 0.2488, 0, 0.5], ["Ir", "1a", 0, 0, 0], ["Pt", "1b", 0.5, 0.5, 0.5]], "relaxed_in": "r²SCAN", "starting_structure": "a calculated one from the Open Quantum Materials Database"}, "values": {"curie_temperature_K": null, "mean_field_temperature_K": null, "curie_weiss_temperature_K": 103, "model_keeps_the_order": false, "magnon_bandwidth_meV": null, "mean_spins_with_what_they_induce_μB": {"Ti": 0.47}, "chief_couplings": [{"pair": "Ti–Ti", "distance_Å": 2.5, "neighbours": 1, "spins": "parallel", "J_meV": 19.3}, {"pair": "Ti–Ti", "distance_Å": 2.52, "neighbours": 1, "spins": "parallel", "J_meV": 24.1}, {"pair": "Ti–Ti", "distance_Å": 3.07, "neighbours": 8, "spins": "67% opposed", "J_meV": -1.9}, {"pair": "Ti–Ti", "distance_Å": 4.69, "neighbours": 16, "spins": "67% opposed", "J_meV": {"from": -0.09, "to": 0.49}}, {"pair": "Ti–Ti", "distance_Å": 5.02, "neighbours": 4, "spins": "parallel", "J_meV": -1.1}, {"pair": "Ti–Ti", "distance_Å": 5.02, "neighbours": 1.33, "spins": "parallel", "J_meV": 0.7}, {"pair": "Ti–Ti", "distance_Å": 5.02, "neighbours": 0.667, "spins": "parallel", "J_meV": -0.1}, {"pair": "Ti–Ti", "distance_Å": 7.53, "neighbours": 10, "spins": "parallel", "J_meV": {"from": -4.0, "to": 0.2}}]}, "ground_state": {"method": "r²SCAN", "program": "dft", "energy_above_hull_meV_per_atom": 0, "magnetic_order": "ferrimagnetic"}, "notes_on_the_results": {"notes": ["In this calculation it is a metal.", "All of one atom's couplings add up to: Ti +42.3 meV. In such a sum each counts as positive where it favours this order. The model fades them out between 12 and 24 Å, and each sum is of the faded ones, though the chief couplings are given whole. Pairs that the crystal's symmetry relates have different couplings in this order, which no Heisenberg model on a rigid lattice would give. The couplings are therefore averaged, and then add up to: Ti +40.5 meV. In the model, parallel spins lie 6.9 meV per spin above this order, with the structure held.", "Cooled in UppASD, the model ends in a spiral or canted state, 1.1 meV per spin below this order. That gain is 5.3% of the cooled state's energy. In that state the Ti–Ti pairs at 3.07 Å that are parallel in this order have a mean cosine of −0.68, and the Ti–Ti pairs at 3.07 Å that are opposed in this order have a mean cosine of −0.27. That is for the averaged couplings. With those that were calculated, a small turn lowers this order's energy.", "In a classical Monte Carlo (UppASD) the cooled state orders at 22 K, against 166 K in mean field. Since that state isn't the collinear order that was calculated, neither of its temperatures is given as a value. Couplings from small turns may not hold so far from the calculated order, so they suggest only that turning some spins would lower it. Many other orders have almost the same energy, and the order in which the simulated sample began may only be frozen in, so the Monte Carlo's figure is an upper bound. In a ferrimagnet the Curie–Weiss temperature describes only the susceptibility far above the transition, and says little about the transition itself.", "The response is on a k-mesh of 686 points, with a smearing of 0.1 eV.", "A metal's distant couplings converge slowly. In our test on 142 metals of up to 16 atoms, by the force theorem, a k-mesh 1.5 times as fine, with the couplings faded out by 36 Å, changed the mean-field temperature by a median 1%. It changed those stiffnesses and magnon speeds that we would give as values by a median 3%, and one in ten by over 14%, and it reversed the order's stability against small turns in 9 of the metals.", "The remaining notes are on the crystal's structure and ground state.", "DFT often gives a metal weak moments that the real one lacks, so this one's may not be real."]}, "run_times": {"this_property": ["r²SCAN single point (8 atoms, 108 k-points, spin-polarised, light settings): 8 s on 4 vCPUs (AMD EPYC).", "r²SCAN single point with exchange couplings (8 atoms, 686 k-points, spin-polarised): 16 min on 8 vCPUs (Intel Xeon).", "UppASD, classical Heisenberg Monte Carlo temperature scan with the model's ground state (6 spins and 8,202 couplings per cell, supercells of some thousands of spins): 25 min on 4 vCPUs (Intel Xeon).", "Together these used 3.8 vCPU-hours."]}}